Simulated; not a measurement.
{"formula": "NaBePO4", "space_group": "P2_1/c", "property": "relaxed structure and ground state", "method": {"name": "PBE+D3", "program": "dft", "in_general": "The crystal is relaxed with density functional theory in a plane-wave PAW code, using PBE+D3, with spin. That is PBE, a GGA functional, with the D3(BJ) correction for dispersion forces. DFT starts from a learned potential's guess (PET-MAD or PET-OMat) where that lies near the starting structure, and from the starting structure too where the guess goes far. A few collinear magnetic orders are tried wherever a moment survives, and the relaxation keeps the starting symmetry unless such an order lowers it. All this is at 0 K, for perfectly ordered crystals, without zero-point energy, spin–orbit coupling or a Hubbard U."}, "values": {"volume_Å3_per_atom": 10.73, "density_g_per_cm3": 2.81, "formation_energy_eV_per_atom": -2.493, "band_gap_eV": 5.8, "least_direct_gap_eV": 5.8, "magnetic_order": "none"}, "structure": {"cell": {"a": 8.138, "b": 7.789, "c": 16.376, "beta": 119.74}, "sites": [["Na", "4e", 0.0023, 0.0035, 0.2494], ["Na", "4e", 0.2956, 0.0326, 0.0681], ["Na", "4e", 0.3567, 0.0306, 0.5886], ["Be", "4e", 0.0181, 0.1683, 0.4197], ["Be", "4e", 0.3189, 0.1678, 0.2405], ["Be", "4e", 0.3424, 0.6672, 0.4089], ["P", "4e", 0.0262, 0.7101, 0.9186], ["P", "4e", 0.3166, 0.7152, 0.7366], ["P", "4e", 0.3407, 0.2126, 0.9087], ["O", "4e", 0.0711, 0.2491, 0.5224], ["O", "4e", 0.106, 0.5254, 0.9369], ["O", "4e", 0.119, 0.2294, 0.6873], ["O", "4e", 0.1263, 0.2224, 0.8758], ["O", "4e", 0.193, 0.6634, 0.4476], ["O", "4e", 0.2092, 0.6611, 0.1523], ["O", "4e", 0.2467, 0.7347, 0.8087], ["O", "4e", 0.2728, 0.5289, 0.6987], ["O", "4e", 0.3872, 0.0292, 0.8901], ["O", "4e", 0.3923, 0.1597, 0.3525], ["O", "4e", 0.4556, 0.2442, 0.5153], ["O", "4e", 0.468, 0.2501, 0.2128]], "relaxed_in": "PBE+D3", "starting_structure": "a measured one from the Crystallography Open Database", "before_relaxation": {"space_group": "P2_1/c", "cell": {"a": 8.178, "b": 7.818, "c": 16.312, "beta": 120.09}, "sites": [["Na", "4e", 0.0022, 0.0046, 0.2499], ["Na", "4e", 0.2945, 0.0305, 0.0682], ["Na", "4e", 0.3573, 0.0288, 0.5881], ["Be", "4e", 0.0199, 0.1693, 0.419], ["Be", "4e", 0.3191, 0.1699, 0.2411], ["Be", "4e", 0.3419, 0.671, 0.409], ["P", "4e", 0.0256, 0.7098, 0.9187], ["P", "4e", 0.3178, 0.7142, 0.7372], ["P", "4e", 0.3395, 0.2113, 0.9084], ["O", "4e", 0.0699, 0.248, 0.5223], ["O", "4e", 0.1021, 0.5276, 0.9358], ["O", "4e", 0.1193, 0.2314, 0.6855], ["O", "4e", 0.1279, 0.223, 0.8762], ["O", "4e", 0.1922, 0.6674, 0.4473], ["O", "4e", 0.2092, 0.6652, 0.1542], ["O", "4e", 0.2505, 0.7322, 0.8094], ["O", "4e", 0.2775, 0.5298, 0.7006], ["O", "4e", 0.3836, 0.0299, 0.8904], ["O", "4e", 0.3921, 0.1645, 0.353], ["O", "4e", 0.4534, 0.2466, 0.5134], ["O", "4e", 0.4707, 0.2499, 0.2137]]}}, "measured": ["The calculation began from the structure of COD 9009570 (Tschermaks Mineralogische und Petrographische Mitteilungen 20 1 1973)."], "notes_on_the_results": {"notes": ["Relaxed NaBePO₄: space group P2_1/c, 84 atoms in the primitive cell, 10.73 Å³ per atom, 2.81 g/cm³", "Neighbours: Na1 has 12 O at 2.50 to 3.13 Å and 3 Be (1 at 2.94, 1 at 3.00 and 1 at 3.01 Å) [distorted NaO₁₂ icosahedron]. Na2 and Na3 have 6 O at 2.29 to 2.67 Å [more O from 3.11 Å]. Be1, Be2 and Be3 have 4 O at 1.62 to 1.64 Å [BeO₄ tetrahedron, angles 106 to 115°]. P1, P2 and P3 have 4 O at 1.55 to 1.56 Å. O1, O2, O8 and O9 have 1 P at 1.55 Å, 1 Be at 1.63 to 1.64 Å and 2 Na (1 at 2.29 to 2.37 and 1 at 2.64 to 2.85 Å). O3, O4, O7, O11 and O12 have 1 P at 1.55 to 1.56 Å, 1 Be at 1.62 to 1.64 Å and 2 Na at 2.41 to 2.79 Å. O5, O6 and O10 have 1 P at 1.55 Å, 1 Be at 1.62 to 1.63 Å and 2 Na (1 at 2.30 to 2.45 and 1 at 3.01 to 3.13 Å). The shortest Na–Be distance is 2.93 Å, Na–P 3.13 Å, Na–Na 3.43 Å and Be–Be 3.83 Å.", "Formation energy: −2.493 eV per atom, from bcc Na (space group Im-3m), hcp Be (space group P6_3/mmc), black P (space group Cmce; measured enthalpies usually start from red P or else from white P, which lies higher) and O₂ molecules.", "Magnetism: no moments survive from a start with parallel spins.", "Band gap (PBE+D3): 5.80 eV, direct, at Γ."]}, "run_times": {"this_calculation": ["The learned potential PET-MAD, first guess at the structure, which DFT may not use (84 atoms): 14 s on 4 vCPUs (Intel Xeon).", "PBE+D3 single point, 2 runs (84 atoms): 30 s (48 k-points) and 40 s (12 k-points, spin-polarised) on 16 vCPUs (AMD EPYC).", "PBE+D3 relaxation (84 atoms, 12 k-points, 5 steps): 13 s on 16 vCPUs (AMD EPYC).", "PBE+D3 single point with band energies, 2 runs (84 atoms, 12 k-points): 21 s (bands at 5 k-points) and 28 s (bands at 43 k-points) on 16 vCPUs (AMD EPYC).", "s-dftd3, D3 dispersion energies at several volumes (84 atoms): 1 s on 4 vCPUs (Intel Xeon).", "Together these used 36 vCPU-minutes."]}}